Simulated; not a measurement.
{"material": "amorphous As₄₂Ge₂₃Te₃₅", "nominal_atomic_percent": {"As": 42.0, "Ge": 23.0, "Te": 35.0}, "how_its_cells_were_made": "A learned potential (a NEP) cooled 6 melts of about 100 atoms (starting temperature 1200 K) at 0.7 K/ps, under 0.3 GPa, and another, PET-MAD, annealed them. VASP, in r²SCAN+rVV10 without spin, then relaxed each glass's atoms and volume at 0 K. The melts were cooled under a load, which was chosen to bring six trial glasses near their measured densities. So fast a quench leaves more disorder than a real glass has, and the composition may really crystallise or unmix.", "cell": "Number 5 of 6. One cell's values scatter about the glass's.", "atoms_in_the_cell": {"As": 42, "Ge": 23, "Te": 35}, "structure": {"method": "A learned potential's quench, last relaxed in r²SCAN+rVV10 by our DFT code.", "cubic_cell_side_angstrom": 14.39, "positions_angstrom": {"As": [[3.64, 3.4, 7.61], [12.43, 13.61, 7.61], [1.4, 3.39, 0.81], [10.15, 14.38, 4.93], [12.89, 11.38, 12.67], [13.0, 5.5, 1.98], [12.35, 13.32, 5.16], [11.42, 5.33, 11.65], [0.74, 1.16, 12.17], [0.2, 12.36, 7.81], [4.43, 7.46, 7.84], [8.3, 6.01, 9.51], [1.47, 2.29, 6.79], [9.84, 3.78, 1.13], [5.16, 2.17, 14.09], [4.59, 7.43, 3.12], [11.05, 5.89, 0.51], [13.9, 10.77, 5.97], [10.34, 7.78, 1.95], [1.65, 3.46, 3.26], [9.94, 11.79, 9.94], [7.08, 4.48, 8.05], [1.08, 0.83, 0.25], [10.3, 6.7, 7.69], [7.56, 9.41, 11.5], [1.64, 4.3, 9.72], [0.7, 8.19, 10.83], [5.05, 5.65, 4.85], [11.88, 13.35, 1.36], [9.26, 10.98, 14.11], [8.63, 13.16, 13.15], [10.95, 11.59, 7.69], [0.02, 5.72, 10.97], [0.24, 2.4, 8.96], [8.29, 10.07, 9.22], [8.26, 11.54, 1.93], [3.21, 5.65, 6.53], [12.46, 5.78, 9.45], [11.62, 11.1, 0.41], [7.0, 13.32, 0.66], [13.48, 4.45, 5.73], [0.09, 5.32, 0.02]], "Ge": [[11.47, 10.17, 11.02], [3.98, 2.44, 3.5], [9.3, 4.47, 7.0], [9.98, 6.68, 4.2], [3.5, 0.36, 0.39], [1.72, 6.92, 1.01], [10.64, 14.33, 13.88], [3.35, 3.8, 13.71], [6.78, 7.1, 11.08], [4.72, 9.9, 10.98], [1.33, 9.42, 0.41], [12.83, 3.8, 8.04], [3.86, 13.8, 9.6], [6.37, 6.41, 6.74], [10.28, 2.34, 13.52], [6.69, 11.94, 9.0], [9.78, 13.44, 2.7], [2.99, 12.49, 13.61], [11.78, 2.62, 4.82], [6.26, 9.92, 1.38], [9.07, 12.79, 6.49], [2.48, 2.89, 11.59], [9.03, 4.62, 11.39]], "Te": [[12.87, 8.29, 2.38], [8.99, 4.27, 4.4], [13.24, 9.3, 9.26], [4.52, 10.1, 3.44], [12.46, 3.0, 12.23], [7.26, 11.43, 5.27], [1.55, 9.09, 6.0], [2.82, 10.57, 9.29], [10.57, 2.48, 8.1], [8.53, 8.03, 6.1], [12.25, 6.79, 5.68], [3.69, 14.3, 2.94], [12.14, 13.81, 11.8], [0.85, 12.43, 0.73], [9.99, 8.23, 11.97], [3.78, 9.71, 13.6], [13.91, 0.9, 4.47], [13.83, 8.39, 13.15], [2.15, 14.09, 7.0], [4.33, 6.59, 10.36], [8.07, 0.89, 2.05], [5.7, 12.49, 11.37], [7.08, 7.54, 2.29], [7.51, 5.77, 13.22], [1.59, 6.07, 3.57], [7.79, 14.21, 8.29], [5.12, 2.11, 5.85], [5.71, 3.54, 1.92], [12.02, 2.6, 2.09], [3.83, 6.38, 13.93], [4.96, 11.04, 7.25], [8.45, 2.13, 11.67], [4.67, 1.81, 10.72], [1.74, 13.27, 11.28], [1.21, 10.96, 3.96]]}}, "density": {"method": "The volume that VASP's r²SCAN+rVV10 gave after the learned potential's quench.", "known_error": "It was about 4% under the measured density in 32 chalcogenide glasses and films.", "g_per_cm3": 5.17}, "thermal_conductivity": {"method": "Calculated by the harmonic theory of Allen and Feldman, in r²SCAN+rVV10 without spin, by our plane-wave PAW DFT code. That relaxed the cell's atoms again at its volume, to 0.003 eV/Å, and found its force constants by perturbation theory, at 300 eV and Γ. They were interpolated to 4×4×4 wavevectors. The long-ranged forces of the Born charges are left out in this cell, and the levels there are smeared by 0.05 eV. A mode's diffusivity sums its couplings to the others by the heat flux, and we gave that sum's delta function a Gaussian's standard deviation of 0.37 meV, which is four spacings of the lower half of the modes. The modes have Bose–Einstein statistics, and the structure is frozen at every temperature. Anharmonicity, the long free paths of sound waves, any electrons' heat and a film's interfaces are left out.", "known_error": "It usually reads low, and it failed its check on changes. For about 35 chalcogenide glasses and films at room temperature, it gave a median of about 0.75 of the measured value, and 0.6 to 1.15 for eight in ten. Most bulk selenides read about 0.7, as did Ge₂Sb₂Te₅, the best-measured film, while one laboratory's films and two Te-rich glasses mostly read high. It followed the changes among bulk Ge–Ga–Se glasses, but among like tellurides it did worse than assuming none. Other temperatures are unchecked, and many such glasses soften or crystallise below 600 K.", "at_300_k_w_per_m_k": 0.143, "along_x_y_and_z_at_300_k_w_per_m_k": [0.14, 0.143, 0.145], "by_temperature_w_per_m_k": {"100 K": 0.131, "150 K": 0.138, "200 K": 0.141, "250 K": 0.142, "300 K": 0.143, "400 K": 0.144, "500 K": 0.144, "600 K": 0.144}, "notes_on_the_results": {"cautions": ["Its response to a field was very uneven, or off by over 10% by the program's estimate, so it was run again without the field."]}}, "run_times": ["r²SCAN+rVV10 relaxation, perturbation theory with a field and Allen–Feldman sums in our DFT code (100 atoms): 1,461 s on 16 vCPUs (AMD EPYC).", "r²SCAN+rVV10 relaxation, perturbation theory and Allen–Feldman sums in our DFT code (100 atoms): 1,092 s on 16 vCPUs (AMD EPYC)."]}